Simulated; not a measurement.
{"formula": "PtS2", "space_group": "P-3m1", "property": "relaxed structure and ground state", "method": {"name": "r²SCAN+D4", "program": "dft", "in_general": "The crystal is relaxed with density functional theory in a plane-wave PAW code, using r²SCAN+D4, with spin. That is r²SCAN, a meta-GGA functional, with the D4 correction for dispersion forces. DFT starts from a learned potential's guess (PET-MAD or PET-OMat) where that lies near the starting structure, and from the starting structure too where the guess goes far. A few collinear magnetic orders are tried wherever a moment survives, and the relaxation keeps the starting symmetry unless such an order lowers it. All this is at 0 K, for perfectly ordered crystals, without zero-point energy, spin–orbit coupling or a Hubbard U. D4 adds an attraction between pairs of atoms, whose strength goes by their elements, their numbers of neighbours and their estimated charges, and a term for triples. For many elements the pairs' strength can change abruptly with the number of neighbours, which put steps of up to 40 meV per atom in the energies of their measured crystals as we scaled the cells. Such steps turned up with Be, Na, Mg, K, Ca, Cr, Mn, Fe, Co, Ni, Rb, Sr, Tc, Ru, Pd, In, Sn, Cs, Ba, Eu, Re, Os, Tl and Pb, though seldom with some of them. Smaller ones, of up to about 7 meV per atom, also turned up with some of the other elements, most often Mo and W."}, "structure": {"cell": {"a": 3.551, "c": 5.202}, "sites": [["Pt", "1a", 0, 0, 0], ["S", "2d", "1/3", "2/3", 0.2356]], "relaxed_in": "r²SCAN+D4", "starting_structure": "a measured one from the Crystallography Open Database", "before_relaxation": {"space_group": "P-3m1", "cell": {"a": 3.537, "c": 5.019}, "sites": [["Pt", "1a", 0, 0, 0], ["S", "2d", "1/3", "2/3", 0.25]]}}, "values": {"volume_Å3_per_atom": 18.93, "density_g_per_cm3": 7.58, "formation_energy_eV_per_atom": -0.452, "band_gap_eV": 0.87, "least_direct_gap_eV": 1.1, "magnetic_order": "none"}, "measured": ["Measured at an unlisted temperature: a = 3.537 Å and c = 5.019 Å (Zeitschrift für Physikalische Chemie, Abteilung B: Chemie der Elementarprozesse, Aufbau der Materie 2, 349, 1929; COD 1541044). Cells that old were often given in kX units, and so may be 0.2% too short. The relaxed volume is 4.5% larger. In the measured cell, the relaxed fractional coordinates put every atom within 0.08 Å of its measured place."], "notes_on_the_results": {"notes": ["Relaxed PtS₂: space group P-3m1, 3 atoms in the primitive cell, 18.93 Å³ per atom, 7.58 g/cm³", "Neighbours: Pt has 6 S at 2.39 Å [PtS₆ octahedron, angles 84 to 96°]. S has 3 Pt at 2.39 Å. The shortest Pt–Pt distance is 3.55 Å.", "The strongest bonds, judged by their lengths, form layers, and the shortest contact between those is S–S at 3.43 Å.", "Formation energy: −0.452 eV per atom, from fcc Pt (space group Fm-3m) and orthorhombic S₈ (space group Fddd).", "Magnetism: no moments survive from a start with parallel spins.", "Band gap (r²SCAN+D4): 0.87 eV, indirect, from a point near k = (0, 0.17, 0.17) to a point near k = (0, 0.28, 0.3). At their nearest, the two edges' k-points lie 0.28 Å⁻¹ apart. The least direct gap is 1.10 eV, at a point near k = (0, 0.25, 0.28). Here k is in the reciprocal axes of the conventional cell."]}, "run_times": {"this_calculation": ["r²SCAN+D4 single point (3 atoms, 240 k-points, spin-polarised): 6 s on 4 vCPUs (Intel Xeon).", "r²SCAN+D4 relaxation, 2 runs (3 atoms): 18 s (756 k-points, 5 steps) and 32 s (240 k-points, 10 steps) on 4 vCPUs (Intel Xeon).", "r²SCAN+D4 single point with band energies, 4 runs (3 atoms, 240 k-points): from 3 s (bands at 72 k-points) to 6 s (bands at 31 k-points) on 4 vCPUs (Intel Xeon), summing to 16 s.", "Together these used 4.8 vCPU-minutes."]}}